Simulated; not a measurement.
{"formula": "Hf3GaC", "space_group": "Cmcm", "property": "Bader charges", "method": {"name": "r²SCAN, with Bader's analysis of the density", "program": "our DFT code", "known_error": "In our tests on over 100 crystals, our DFT code's and VASP's mean charges of an element differed by 0.01 e in the median, and by about 0.3 e at most, in perchlorates, where our DFT code's match a calculation with all the electrons."}, "notes": ["Sites are numbered by element in the order of the structure's list, and are given only where an element's atoms differ by 0.05 e or more.", "A Bader charge is not an oxidation state: in a salt it's usually smaller, and in an alloy it also counts how the atoms share the space.", "Our own script averages the atoms' charges, and gives any maximum of the density on a bond between two like atoms of a non-metal or metalloid to those atoms.", "Electrons between the atoms, as in an electride, count as an atom's unless the density has a maximum there.", "The values leave out spin–orbit coupling."], "values": {"mean_charges_e": {"Hf": 1.34, "Ga": -1.71, "C": -2.32}, "charges_of_unlike_sites_e": {"Hf1": 1.24, "Hf2": 1.39}, "mean_basin_volumes_Å3": {"Hf": 15.5, "Ga": 23.9, "C": 14.2}}, "structure": {"cell": {"a": 3.366, "b": 11.342, "c": 8.88}, "sites": [["Hf", "4c", 0, 0.0477, 0.25], ["Hf", "8f", 0, 0.371, 0.046], ["Ga", "4c", 0, 0.748, 0.25], ["C", "4a", 0, 0, 0]], "relaxed_in": "r²SCAN", "starting_structure": "a calculated one, made by putting other elements into a structure from the Materials Project or the Crystallography Open Database and relaxing it with the learned potential PET-OMat"}, "ground_state": {"method": "r²SCAN", "program": "our DFT code", "energy_above_hull_meV_per_atom": 0, "magnetic_order": "none"}, "run_times": {"this_property": ["Our DFT code, r²SCAN single point with Bader charges (10 atoms, 576 k-points): 52 s on 4 vCPUs (AMD EPYC)."]}}